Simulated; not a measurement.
{"formula": "GaNbO4", "space_group": "C2/m", "property": "a calculation that gave no result", "of": {"calculation": "a search for hops in a learned potential", "settings": {"ion": "Ga", "by": "interstitial"}}, "method": {"name": "a search for hops in a learned potential, for the crystal as relaxed in r²SCAN", "program": "UPET 0.3.1, and the DFT code"}, "notes": ["The remaining notes are on the crystal's structure and ground state.", "In a wide-gap oxide of Ti, V, Nb, Ta, Mo or W, the gap in r²SCAN is typically 0 to 15% below the measured edge of absorption, by our tests."], "structure": {"cell": {"a": 12.491, "b": 3.795, "c": 6.622, "beta": 107.9}, "sites": [["Ga", "4i", 0.1976, 0, 0.316], ["Nb", "4i", 0.1035, 0, 0.7323], ["O", "4i", 0.0543, 0, 0.3649], ["O", "4i", 0.1379, 0, 0.0162], ["O", "4i", 0.259, 0, 0.6454], ["O", "4i", 0.3621, 0, 0.2979]], "relaxed_in": "r²SCAN", "starting_structure": "a measured one from the Crystallography Open Database"}, "ground_state": {"method": "r²SCAN", "program": "dft", "energy_above_hull_meV_per_atom": 0, "magnetic_order": "none"}, "notes_on_the_results": {"notes": ["No barrier is given for interstitial Ga, since the search in the learned potential failed to reach the saddle of a hop that may decide the barrier, and a second search, in PET-OMat, gave no sound path either. So DFT had no sound path to calculate. The search ran in the learned potential PET-MAD, in a supercell of 72 atoms that repeats every 9.5 Å, with the crystal's lattice held. The interstitial and its saddles were then relaxed again in a cell of 288 atoms (15.2 Å), whose energies are given. The potential has no notion of charge. The interstitial is at (0.50, 0.00, 0.00), with 10 O at 2.56 to 2.99 Å, 1 more O at 3.14 Å and 4 Nb at 3.19 Å. Energies are counted from the interstitial's lowest form. The lowest hop is one of 3.79 Å along b, with its saddle at 0.61 eV (2.56 in the smaller cell). Of 7 candidate hops, 1 was followed to a saddle. As the potential relaxes them, without DFT, the hops that it followed to a saddle cross the crystal along b at 0.61 eV, which fails a check and may be far off. That figure doesn't count as a value. Halfway along, and roughly relaxed by the potential in the smaller cell, one hop whose saddle wasn't reached lies at 2.54 eV. The search broke down there, so that is no result. Its band had its highest image at 10.87 eV when given up, which is no result either. The search was then repeated with PET-OMat as the potential. As the potential relaxes them, without DFT, the hops that it followed to a saddle cross the crystal along b at 1.33 eV, which fails a check and may be far off. That figure doesn't count as a value. Halfway along, and roughly relaxed by the potential in the smaller cell, one hop whose saddle wasn't reached lies at 2.60 eV. The search broke down there, so that is no result. Its band had its highest image at 31.76 eV when given up, which is no result either. Every barrier, place, length and energy here, but the perfect crystal's, comes from structures that the learned potential relaxed and DFT didn't. Fixed settings of the search for hops, unless a run says otherwise: BFGS relaxes the defect's forms to 0.015 eV/Å or for 150 steps, whichever comes first. A band starts with 5 to 9 images between its ends, and has springs of 1 eV/Å² and the improved tangent. FIRE moves it to 0.3 eV/Å or for 25 steps, and then, with its top image climbing and looser limits for the others, to 0.04 eV/Å or for 80 steps. A band that passes a resting place is split there. A top image that hasn't settled is then moved on its own, by BFGS. A hop is given up if its ends relax to other places, if over 0.12 eV/Å is left on its top image, or if an atom jumps over 2.2 Å between images. In a larger cell BFGS relaxes each form and saddle to 0.01 eV/Å or for 110 steps, with a saddle kept from moving along its band. Any band still running 120 minutes into the search is stopped, and so is any relaxation at 180 minutes. Within one search, any second potential only recalculates the energies, with no atom moved, and its figures aren't given here.", "The remaining notes are on the crystal's structure and ground state.", "The crystal's relaxation began in space group C2 with 12 atoms in the primitive cell, and ended within 0.03 Å of the higher symmetry of space group C2/m."]}, "run_times": {"this_calculation": ["The learned potential PET-MAD, relaxations and nudged elastic bands for an interstitial's hops (73 atoms, at least 1 path, minima and saddles relaxed again with 289 atoms): 24 min on 16 vCPUs (AMD EPYC).", "The learned potential PET-OMat, relaxations and nudged elastic bands for an interstitial's hops (73 atoms, at least 3 paths, minima and saddles relaxed again with 289 atoms): 73 min on 16 vCPUs (AMD EPYC).", "Together these used 26 vCPU-hours."]}}